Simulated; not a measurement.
{"formula": "Cs2NpBr4F2", "space_group": "C2/m", "property": "effective masses", "method": {"name": "r²SCAN+rVV10 without spin–orbit coupling or phonons, as the bare bands' conductivity masses, averaged over each edge's carriers at 300 K", "program": "The DFT code and BoltzTraP2 26.3.1"}, "notes": ["A carrier's mass is the harmonic mean over directions.", "The distance to the next band is the least at one k-point, among the states within 0.1 eV of the edge.", "A density-of-states mass is that of one band with both spins which would hold as many carriers.", "The moments are held in their order, which a real crystal may have lost at 300 K. Another order, even of nearly the same energy, can halve or double a heavy mass.", "Values are capped at 50 mₑ. A heavier mass is only rough, and the interpolation's noise can make it far too light.", "In reality an actinide's 5f bands are much changed by spin–orbit coupling and by correlation, which are left out, so the figures for any edge that is made of them are only a rough guide.", "Coordinates of k are in the reciprocal axes of the conventional cell.", "The remaining notes are on the crystal's structure and ground state.", "A partly filled 5f shell has several states in r²SCAN, and a calculation can end in one that is up to 0.1 eV per atom above the lowest, with another gap and another ranking of the magnetic orders.", "The ground state's moments on neptunium are the spins alone, without the orbital moments that spin–orbit coupling brings. The real moments on neptunium, and their order, may be quite different, or they may vanish.", "r²SCAN puts the filled 5f levels of neptunium too high and the empty ones too low, so the real gap may be much wider than r²SCAN's, as it was by 1.5 to 2 eV in our tests of three dioxides.", "With spin–orbit coupling a gap in r²SCAN+rVV10 is usually too narrow, so it needn't be nearer the real one than the gap without.", "r²SCAN+rVV10 can choose the wrong magnetic order, or give one to a crystal that really has none."], "caution": "Some of these results are doubtful; see the notes after them.", "values": {"electron_mass_mₑ": 10, "electron_masses_by_direction_mₑ": {"along b": 3.6, "at 2° from c": "over 50", "at 2° from the normal to the bc plane": "over 50"}, "electron_density_of_states_mass_mₑ": 10, "effective_density_of_conduction_states_at_300_K_per_cm3": 8e+20, "conduction_bottom_at": "zone-boundary point k = (0.5, 0.5, 0)", "distance_to_the_next_conduction_band_of_its_spin_eV": 0.0, "distance_to_the_conduction_bottom_of_the_other_spin_eV": 0.45, "hole_mass_mₑ": 16, "hole_masses_by_direction_mₑ": {"along b": 11, "at 4° from the normal to the ab plane": 15, "at 4° from a": 31}, "hole_density_of_states_mass_mₑ": 7.4, "effective_density_of_valence_states_at_300_K_per_cm3": 5e+20, "valence_top_at": "zone-boundary point k = (0, 0, 0.5)", "distance_to_the_next_valence_band_of_its_spin_eV": 0.0, "distance_to_the_valence_top_of_the_other_spin_eV": 0.72}, "structure": {"cell": {"a": 12.286, "b": 7.949, "c": 6.092, "beta": 102.36}, "sites": [["Cs", "4i", 0.3315, 0, 0.6717], ["Np", "2a", 0, 0, 0], ["Br", "8j", 0.1017, 0.2543, 0.7958], ["F", "4i", 0.1373, 0, 0.2698]], "relaxed_in": "r²SCAN+rVV10", "starting_structure": "a calculated one from the Alexandria database"}, "ground_state": {"method": "r²SCAN+rVV10", "program": "dft", "energy_above_hull_meV_per_atom": 41, "magnetic_order": "ferromagnetic", "kind_of_order_is_decided_in_this_method": false}, "notes_on_the_results": {"notes": ["Electrons, whose edge lies at the zone-boundary point k = (0.5, 0.5, 0): 3.61 mₑ along b, 110 at 2° from c and 1200 at 2° from the normal to the bc plane, with a harmonic mean of 10.4. Their density-of-states mass, that of one band with both spins which would hold as many carriers as all their valleys do, is 10.0 mₑ. At the edge's own wavevector, the next band of its spin lies 0.11 eV higher. Among the states within 0.1 eV of the edge, that vertical distance falls to zero. The other spin's edge lies about 0.45 eV higher.", "The gap of these bands, 1.73 eV, is well under HSE06's, 3.18, so their edges may be other states than the real ones, or have other shapes.", "A check of the slopes at some points suggests that the interpolation makes the holes about 9% too heavy.", "The remaining notes are on the crystal's structure and ground state.", "The magnetic order is undecided, since the lowest states are too close to rank with confidence.", "The magnetic order is in doubt, since the runs that ranked the orders may have filled the orbitals differently."], "on_the_method": {"known_error": "We have no test on magnets or on bands as narrow as its electrons' and holes', whose masses depend strongly on the functional, and whose real carriers often hop as small polarons."}}, "run_times": {"this_property": ["r²SCAN+rVV10 single point with band energies, 5 runs (9 atoms, 126 k-points, spin-polarised): from 35 s (bands at 57 k-points) to 1.9 min (bands at 320 k-points) on 16 vCPUs (Intel Xeon), summing to 5.4 min.", "BoltzTraP2, band interpolation and Boltzmann transport (9 atoms, 7 bands, 431 irreducible k-points): 5 s on 4 vCPUs (AMD EPYC).", "Together these used 86 vCPU-minutes."]}}